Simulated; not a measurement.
{"material": "amorphous SiO₂/largely crystalline HfO₂ with an oxide layer of La, at 3.6×10¹⁴ cations/cm²", "family": "thinner and thicker dipole layers between amorphous silica and largely crystalline hafnia", "design": {"dopant": "La", "codopant": null, "share": 50, "cations": 4}, "added_cations_1e14_per_cm2": {"La": 3.63}, "method": "Learned potentials made this structure. NEP89 quenched the two films, and PET-MAD relaxed them, and then, with every mass set to 25 u, melted the middle of the stack at 5000 K, held it at 3200 K for 4.5 ps, cooled it to 1400 K in 9 ps and then to 100 K, and relaxed it. r²SCAN at 500 eV (PAW, Γ point, dipole correction) then relaxed it for up to 12 steps, towards 0.12 eV/Å. Atoms tagged 0 stayed where the potentials put them, and those tagged 2 moved as one body. The undoped stacks' and crystalline oxides' values were calculated beforehand in the DFT code, with the same PAW files. A threshold shift is the vacuum step of a blank, which is the same stack with a layer of HfO₂, less this stack's. The blank's layer has as many cations as this one. What HSE06 adds to the blank is taken from a blank with eight. No cell was tested for whether bonds still join the silica to the hafnia.", "check_against_measurements": "At this dose the method failed its check. With La, Al and Y, mean shifts from the blank were 0.165 V off, where predicting no shift gives 0.166, though the three came out in the measured order. From the stack with no layer, which wasn't the check's zero, they were 0.05 V off. The measured values were interpolated or scaled from other doses, and the other elements and quantities are unchecked at this one. Measured with La alone, in other stacks: −55 mV for each 10¹⁴/cm² (Suarez-Segovia et al., IEEE Electron Device Letters), and −0.35 V from a cap of unknown dose (Sato et al., VLSI Symposium 2008).", "limits": "There is no silicon channel, gate metal or fixed charge, and the layer was put at the interface by hand. The potentials have no explicit long-range electrostatics. PET-MAD's energies favour large dipoles more than r²SCAN's do, so it probably exaggerates differences between layers. The slab's free faces can set its gap. The melt's height is fixed by an assumed volume for each oxide, which the added thickness mostly repeats.", "note": "This is one small glass. Its step scatters from glass to glass by 0.6 to 1.2 V, depending on the layer, so only the mean of many is a prediction. A state's shares are as the DFT code divides it among the atoms, and another division would give other shares.", "zero_of_the_shifts": "The blank only adds HfO₂ to HfO₂, which should shift nothing, yet its vacuum step lies 0.21 ± 0.05 V from that of the stack with no layer, for an unknown cause. So the zero of these shifts is unsure by about that much, and those from the blank were mostly more negative than the measured ones.", "threshold_shift_of_all_cells_V": {"mean": -0.358, "standard_error": 0.069, "cells": 128, "mean_from_the_stack_with_no_layer": -0.145}, "r2SCAN": {"vacuum_step_hafnia_less_silica_eV": -1.044, "slab_gap_eV": 4.044, "highest_filled_state_shares": {"O": 0.92, "Si": 0.02, "Hf": 0.04, "La": 0.02}, "lowest_empty_state_shares": {"O": 0.4, "Si": 0.0, "Hf": 0.59, "La": 0.0}, "threshold_shift_V": -0.227, "largest_force_left_eV_per_angstrom": 0.344, "dopants": {"La": {"effective_coordination_number": 4.17, "oxygen_bond_angstrom": 2.342, "share_of_its_oxygens_on_Si": 0.39, "share_of_its_oxygens_on_Hf": 0.78}}, "Si_O_Si_bridges": 42, "oxygens_on_one_Si": 12, "O_O_bonds": 0}, "structure_from_the_learned_potentials": {"cell_angstrom": [10.5, 10.5, 28.0], "elements": "O Si O O O Si Si Si Si O O Si O O O O Si O O O O O O Si O Si O O O O O Si O O O O Si O O Si O O Si O Si Si O O O Si Si Si Si O Si Si O Si O O O Si Si O O O O O O O O O O Hf O O O Hf Hf Hf O O O Hf O O O O Hf Hf Hf Hf O Hf Hf O O O O O Hf Hf O O O Hf Hf Hf O O O O O O O Hf O O O O O O O Hf O O Hf Hf Hf O O Hf O O O O Hf O O O O O O Hf O O O La O O La La O La", "tags": "1001110111111100000110001101011101111010101110000101000111010000011100012222111221212111111121221122212122212222111211122112121221112211221122121111111111", "positions_angstrom": [[3.544, 8.677, 11.726], [4.524, 10.298, 5.814], [1.972, 4.996, 6.36], [3.26, 10.432, 9.813], [1.456, 4.512, 10.277], [3.319, 2.619, 12.072], [3.104, 3.962, 6.931], [8.826, 5.27, 11.392], [3.335, 6.104, 14.778], [0.635, 8.231, 10.504], [1.688, 2.831, 12.239], [0.434, 8.961, 11.933], [3.664, 1.015, 12.069], [7.406, 4.664, 10.775], [4.598, 0.019, 7.452], [3.506, 0.895, 5.151], [0.924, 6.164, 6.826], [7.426, 4.479, 6.208], [9.435, 8.549, 8.524], [9.708, 3.876, 11.437], [7.516, 8.734, 10.937], [1.912, 10.171, 6.756], [0.801, 6.593, 8.395], [9.848, 1.529, 6.159], [5.529, 2.21, 15.34], [6.363, 7.846, 10.196], [3.828, 8.836, 5.59], [7.383, 0.744, 12.092], [4.62, 3.964, 6.263], [4.132, 3.281, 13.266], [3.498, 6.12, 10.606], [10.286, 7.404, 9.392], [3.237, 8.404, 8.109], [5.942, 10.099, 15.7], [5.638, 7.205, 11.524], [3.669, 6.533, 13.231], [3.023, 10.189, 11.403], [7.57, 10.186, 7.408], [7.928, 1.527, 15.858], [2.565, 8.672, 6.634], [9.488, 9.701, 12.123], [9.697, 3.078, 6.565], [6.367, 1.068, 16.131], [2.138, 4.953, 14.845], [4.025, 7.112, 11.785], [2.15, 1.126, 6.034], [9.974, 0.565, 7.472], [9.91, 5.659, 6.442], [6.497, 2.114, 6.795], [3.039, 4.673, 9.977], [7.138, 0.727, 6.224], [8.209, 10.222, 11.21], [8.919, 4.444, 6.913], [8.658, 4.427, 8.532], [4.135, 9.626, 8.737], [7.248, 5.026, 9.208], [5.419, 8.907, 9.428], [0.803, 4.096, 11.711], [6.092, 4.233, 8.41], [1.49, 10.197, 11.942], [2.488, 2.455, 6.93], [8.942, 10.105, 8.29], [6.124, 3.7, 6.866], [1.508, 7.546, 6.152], [8.492, 1.073, 5.379], [6.872, 6.649, 9.203], [8.706, 0.25, 9.759], [9.392, 6.379, 10.3], [3.309, 4.565, 8.396], [6.03, 0.002, 5.278], [0.724, 1.404, 5.302], [3.762, 3.4, 10.702], [3.682, 2.734, 21.031], [5.432, 3.851, 21.312], [0.185, 5.261, 20.83], [5.425, 5.222, 22.781], [2.905, 6.81, 18.465], [7.333, 10.238, 18.794], [7.054, 5.252, 18.563], [7.185, 1.268, 22.422], [7.183, 0.011, 20.84], [10.402, 4.081, 17.142], [1.931, 10.472, 22.794], [3.827, 5.127, 18.66], [7.18, 7.985, 21.023], [5.507, 9.426, 19.209], [1.837, 9.378, 19.134], [0.476, 6.896, 17.5], [0.631, 6.378, 14.349], [0.159, 0.19, 18.661], [10.426, 5.397, 18.703], [1.567, 2.896, 17.337], [3.67, 5.262, 20.83], [8.776, 2.746, 17.413], [8.936, 3.85, 21.315], [8.929, 5.225, 22.782], [8.887, 4.013, 19.202], [5.473, 4.076, 19.268], [8.938, 10.472, 22.792], [5.433, 10.473, 22.795], [5.43, 9.103, 21.322], [5.561, 8.275, 16.745], [3.679, 0.01, 20.838], [9.452, 6.691, 15.328], [0.185, 2.735, 21.033], [3.676, 6.513, 22.416], [1.933, 3.852, 21.319], [2.074, 8.197, 17.451], [0.184, 0.012, 20.834], [0.178, 7.986, 21.026], [5.436, 2.415, 22.842], [1.925, 7.665, 22.845], [10.473, 1.539, 16.951], [2.313, 2.119, 15.639], [5.519, 6.436, 17.976], [3.684, 1.266, 22.422], [9.14, 9.255, 19.164], [8.668, 6.482, 18.315], [4.52, 5.296, 15.461], [1.935, 2.415, 22.849], [5.43, 7.662, 22.844], [3.535, 3.599, 17.339], [8.906, 9.208, 15.223], [7.177, 6.515, 22.411], [9.517, 2.159, 13.808], [7.175, 5.261, 20.826], [3.877, 3.342, 15.257], [8.93, 9.103, 21.318], [0.184, 1.264, 22.422], [0.348, 9.428, 16.999], [3.753, 9.211, 17.02], [9.279, 8.014, 16.906], [7.186, 2.736, 21.028], [8.926, 7.665, 22.843], [5.987, 7.464, 15.072], [1.797, 4.308, 19.075], [1.928, 9.103, 21.319], [3.678, 7.986, 21.032], [6.195, 1.158, 17.775], [7.364, 4.079, 17.03], [1.929, 5.223, 22.792], [8.934, 2.416, 22.849], [7.395, 8.718, 17.43], [0.178, 6.517, 22.416], [0.776, 5.38, 12.669], [8.476, 5.855, 12.826], [1.762, 1.514, 18.752], [3.889, 0.521, 18.559], [2.379, 7.328, 15.381], [8.777, 1.253, 18.784], [7.702, 7.868, 13.778], [7.576, 2.645, 13.433], [0.582, 8.073, 13.258], [10.376, 0.436, 14.859]]}, "structure_after_r2SCAN": {"cell_angstrom": [10.5, 10.5, 28.0], "elements": "O Si O O O Si Si Si Si O O Si O O O O Si O O O O O O Si O Si O O O O O Si O O O O Si O O Si O O Si O Si Si O O O Si Si Si Si O Si Si O Si O O O Si Si O O O O O O O O O O Hf O O O Hf Hf Hf O O O Hf O O O O Hf Hf Hf Hf O Hf Hf O O O O O Hf Hf O O O Hf Hf Hf O O O O O O O Hf O O O O O O O Hf O O Hf Hf Hf O O Hf O O O O Hf O O O O O O Hf O O O La O O La La O La", "tags": "1001110111111100000110001101011101111010101110000101000111010000011100012222111221212111111121221122212122212222111211122112121221112211221122121111111111", "positions_angstrom": [[3.645, 8.653, 11.713], [4.524, 10.298, 5.814], [1.972, 4.996, 6.36], [3.278, 10.432, 9.824], [1.627, 4.706, 10.609], [3.54, 2.605, 12.021], [3.104, 3.962, 6.931], [8.91, 5.434, 11.392], [3.883, 6.238, 14.704], [0.789, 8.285, 10.403], [1.922, 2.782, 12.28], [0.6, 8.871, 11.897], [3.825, 0.984, 12.066], [7.518, 4.703, 10.784], [4.598, 0.019, 7.452], [3.506, 0.895, 5.151], [0.924, 6.164, 6.826], [7.426, 4.479, 6.208], [9.435, 8.549, 8.524], [9.851, 4.071, 11.47], [7.633, 8.713, 10.768], [1.912, 10.171, 6.756], [0.801, 6.593, 8.395], [9.848, 1.529, 6.159], [6.455, 2.324, 14.921], [6.422, 7.853, 10.139], [3.828, 8.836, 5.59], [7.503, 0.617, 12.036], [4.62, 3.964, 6.263], [4.503, 3.292, 13.086], [3.707, 6.162, 10.449], [10.348, 7.467, 9.367], [3.237, 8.404, 8.109], [6.934, 10.207, 15.337], [5.761, 7.232, 11.487], [3.759, 6.355, 13.061], [3.135, 10.17, 11.424], [7.57, 10.186, 7.408], [8.842, 1.738, 15.617], [2.565, 8.672, 6.634], [9.611, 9.534, 12.062], [9.697, 3.078, 6.565], [7.298, 1.188, 15.76], [2.734, 5.151, 15.239], [4.16, 7.094, 11.701], [2.15, 1.126, 6.034], [9.974, 0.565, 7.472], [9.91, 5.659, 6.442], [6.497, 2.114, 6.795], [3.132, 4.702, 9.998], [7.138, 0.727, 6.224], [8.35, 10.126, 11.158], [8.919, 4.444, 6.913], [8.658, 4.427, 8.532], [4.135, 9.626, 8.737], [7.263, 5.028, 9.208], [5.437, 8.903, 9.395], [0.937, 4.061, 11.954], [6.092, 4.233, 8.41], [1.608, 10.163, 12.011], [2.488, 2.455, 6.93], [8.942, 10.105, 8.29], [6.124, 3.7, 6.866], [1.508, 7.546, 6.152], [8.492, 1.073, 5.379], [6.899, 6.637, 9.149], [8.822, 0.282, 9.752], [9.448, 6.47, 10.261], [3.309, 4.565, 8.396], [6.03, 0.002, 5.278], [0.724, 1.404, 5.302], [3.856, 3.37, 10.608], [4.547, 3.05, 20.735], [6.297, 4.167, 21.016], [1.05, 5.577, 20.534], [6.29, 5.538, 22.485], [4.138, 7.239, 17.698], [8.154, 10.518, 18.496], [7.968, 5.503, 18.338], [8.05, 1.584, 22.126], [8.047, 0.327, 20.544], [11.159, 4.48, 16.805], [2.796, 10.787, 22.498], [4.733, 5.441, 18.335], [8.044, 8.301, 20.727], [6.308, 9.731, 18.914], [2.696, 9.713, 18.846], [1.35, 7.254, 17.267], [1.105, 6.451, 14.535], [1.038, 0.587, 18.366], [11.268, 5.719, 18.418], [2.407, 3.346, 16.917], [4.535, 5.578, 20.535], [9.613, 3.049, 17.113], [9.8, 4.165, 21.019], [9.794, 5.54, 22.486], [9.779, 4.269, 18.922], [6.324, 4.349, 18.983], [9.802, 10.788, 22.496], [6.297, 10.788, 22.499], [6.294, 9.418, 21.026], [6.147, 8.521, 16.797], [4.544, 0.326, 20.542], [9.927, 6.902, 15.399], [1.049, 3.05, 20.737], [4.54, 6.829, 22.12], [2.798, 4.168, 21.023], [2.918, 8.625, 17.076], [1.049, 0.328, 20.538], [1.043, 8.302, 20.73], [6.301, 2.73, 22.546], [2.79, 7.981, 22.55], [11.342, 1.956, 16.614], [3.241, 2.297, 15.445], [6.486, 6.698, 17.845], [4.548, 1.581, 22.126], [9.998, 9.564, 18.834], [9.545, 6.801, 18.23], [5.21, 5.426, 15.063], [2.8, 2.73, 22.553], [6.295, 7.978, 22.548], [4.485, 3.776, 17.128], [9.749, 9.439, 15.098], [8.042, 6.831, 22.115], [9.973, 2.022, 13.151], [8.04, 5.576, 20.53], [4.816, 3.445, 15.045], [9.795, 9.418, 21.022], [1.049, 1.579, 22.126], [1.192, 9.824, 16.738], [4.508, 9.792, 16.706], [10.069, 8.397, 16.841], [8.051, 3.051, 20.732], [9.79, 7.98, 22.547], [6.286, 7.701, 15.1], [2.694, 4.787, 18.687], [2.793, 9.418, 21.023], [4.543, 8.301, 20.736], [7.013, 1.344, 17.387], [8.185, 4.349, 16.772], [2.794, 5.538, 22.496], [9.798, 2.731, 22.553], [8.125, 8.931, 17.222], [1.043, 6.832, 22.12], [0.873, 4.984, 13.268], [8.578, 6.08, 12.781], [2.557, 1.977, 18.444], [4.684, 1.011, 18.29], [3.043, 7.605, 15.135], [9.618, 1.533, 18.468], [8.123, 8.13, 13.969], [8.04, 2.682, 12.893], [0.872, 7.845, 13.083], [11.044, 0.728, 14.552]]}, "run_times": ["melt and quench of 2 cells with the learned potential PET-MAD, 64 runs (154 atoms): 1,943 to 4,357 s each on 4 vCPUs (AMD EPYC, Intel Xeon).", "r²SCAN relaxation, 128 runs (154 atoms): 103 to 865 s each on 16 vCPUs (AMD EPYC, Intel Xeon).", "HSE06 single point, 4 runs (154 atoms): 361 to 417 s each on 16 vCPUs (AMD EPYC)."]}